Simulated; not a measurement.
{"formula": "Ba8In2Bi", "space_group": "C2/m", "property": "relaxed structure and formation energy", "method": {"name": "r²SCAN", "program": "dft", "known_error": "On alloys and other crystals with few anions or none in our tests, it missed measured formation enthalpies by 0.05 eV per atom and volumes by 1.5% on average. Its competing phases and elements may have used any of our builds. Put on one zero, their energies agreed within 0.13 meV per atom in nine of ten, but about one magnetic run in fifty ended in another state."}, "notes": ["A learned potential took the relaxation's first steps, and DFT finished it. No distortion of lower symmetry was looked for, except any that an order of spins or orbitals brings, so the crystal may be unstable against one.", "The values with spin–orbit coupling rest on a further run, with no atom moved and the spins started along c. All the others leave it out.", "The hull is built from a list of measured and predicted phases of these elements, in the same method. Most of those were relaxed by a learned potential and then loosely by DFT, which in a few left the potential's cell as it was.", "Without spin–orbit coupling, which lowers free atoms of Tl, Pb, Bi and Po, the cohesive energy is too high.", "The states at the Fermi level are averaged over about 0.1 eV.", "A label such as Ba1 counts that element's sites, in the structure's order.", "The formation energy is relative to bcc Ba, tetragonal In and rhombohedral Bi.", "Our list of phases has no other structure of this formula, so none was compared."], "caution": "Some of these results are doubtful; see the notes after them.", "structure": {"cell": {"a": 21.949, "b": 6.012, "c": 8.46, "beta": 107.76}, "sites": [["Ba", "4i", 0.0965, 0, 0.441], ["Ba", "4i", 0.1664, 0, 0.9645], ["Ba", "4i", 0.2905, 0, 0.6842], ["Ba", "4i", 0.4703, 0, 0.2098], ["In", "4i", 0.3186, 0, 0.2962], ["Bi", "2a", 0, 0, 0]], "relaxed_in": "r²SCAN", "before_relaxation": {"source": "a calculated one from the Alexandria database", "space_group": "C2/m", "cell": {"a": 21.64, "b": 6.035, "c": 8.572, "beta": 109.32}, "sites": [["Ba", "4i", 0.0984, 0, 0.4423], ["Ba", "4i", 0.1667, 0, 0.9556], ["Ba", "4i", 0.2961, 0, 0.693], ["Ba", "4i", 0.4725, 0, 0.2199], ["In", "4i", 0.3183, 0, 0.3021], ["Bi", "2a", 0, 0, 0]]}}, "values": {"formation_energy_eV_per_atom": -0.496, "energy_above_hull_meV_per_atom": 36, "cohesive_energy_eV_per_atom": 2.62, "band_gap_eV": 0.0, "states_at_fermi_level_per_eV_per_atom": 0.47, "unenhanced_sommerfeld_coefficient_mJ_per_K2_per_mol_of_atoms": 1.11, "density_g_per_cm3": 4.8, "volume_Å3_per_atom": 48.32, "magnetic_order": "ferrimagnetic", "kind_of_order_is_decided_in_this_method": false, "net_moment_μB_per_formula_unit": 2.94, "formation_energy_with_spin_orbit_eV_per_atom": -0.495, "band_gap_with_spin_orbit_eV": 0.0, "states_at_fermi_level_with_spin_orbit_per_eV_per_atom": 0.47, "dimensions_of_bonding": 3, "is_polar": false, "nearest_neighbours_Å": {"Ba–In": 3.52, "Ba–Bi": 3.65}, "neighbours": {"Ba1": "1 Bi at 3.69 Å, 2 In at 3.86 Å and 10 Ba at 4.12 to 4.75 Å", "Ba2": "3 In (1 at 3.65 and 2 at 3.80 Å), 1 Bi at 3.76 Å and 6 Ba at 4.12 to 4.22 Å", "Ba3": "3 In (1 at 3.52 and 2 at 3.88 Å) and 8 Ba at 4.12 to 4.30 Å", "Ba4": "1 In at 3.62 Å, 2 Bi at 3.65 Å and 8 Ba at 4.14 to 4.75 Å", "In": "9 Ba at 3.52 to 3.88 Å", "Bi": "8 Ba (4 at 3.65, 2 at 3.69 and 2 at 3.76 Å) [cube]"}, "lowest_mixture_of_other_formulas": [{"formula": "Ba28In11", "space_group": "Imm2", "share_of_atoms": 0.645, "formation_energy_eV_per_atom": -0.395, "structure_is_by_analogy": true}, {"formula": "Ba5Bi3", "space_group": "P6_3/mcm", "share_of_atoms": 0.242, "formation_energy_eV_per_atom": -1.145, "structure_is_from": "the Materials Project"}, {"formula": "Ba", "share_of_atoms": 0.113}], "energy_above_that_mixture_meV_per_atom": 36}, "notes_on_the_results": {"notes": ["The magnetic order is undecided, since a rougher run with opposed spins, which are slight within the atomic spheres, ended near or below parallel spins and wasn't followed up. DFT often gives a metal weak moments that the real one lacks, so this one's may not be real."]}, "run_times": {"relaxation_and_ground_state": ["The learned potential PET-MAD, first guess at the structure, which DFT may not use (11 atoms): 14 s on 4 vCPUs (AMD EPYC).", "r²SCAN single point (11 atoms, 24 k-points, spin-polarised): 21 s on 4 vCPUs (AMD EPYC).", "r²SCAN single point, 17 runs (light settings): from 9 s (11 atoms, 100 k-points) to 86 s (22 atoms, 50 k-points, spin-polarised) on 16 vCPUs (AMD EPYC), summing to 10 min.", "r²SCAN relaxation, 4 runs (11 atoms): from 19 s (200 k-points, 2 steps) to 45 s (80 k-points, spin-polarised, 7 steps) on 16 vCPUs (AMD EPYC), summing to 2.0 min.", "r²SCAN single point with band energies, 3 runs (11 atoms, 200 k-points, spin-polarised): from 42 s (bands at 35 k-points) to 59 s (bands at 156 k-points) on 16 vCPUs (AMD EPYC), summing to 2.4 min.", "r²SCAN single point with density of states (11 atoms, 36 k-points, 288-point k-mesh for the density of states, spin-polarised): 28 s on 16 vCPUs (AMD EPYC).", "r²SCAN+SOC single point with density of states (11 atoms, 36 k-points, 288-point k-mesh for the density of states): 1.8 min on 16 vCPUs (AMD EPYC).", "Together these used 4.6 vCPU-hours."]}}